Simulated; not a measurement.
{"formula": "ZrTaGa2", "space_group": "Pnma", "property": "plasma frequency and Fermi velocity", "method": {"name": "r²SCAN", "program": "The DFT code and BoltzTraP2 26.3.1", "known_error": "In our tests on 28 metals, its plasma frequencies missed the measured ones by 13% in the median and were mostly too high, most of all in the magnets Fe and FeSn, at 1.7 and 2.6 times the measured."}, "notes": ["BoltzTraP2 interpolated the bands from 875 irreducible k-points. The sums over the Fermi surface are at 300 K, without spin–orbit coupling. The plasma frequency is Drude's, unscreened. All electrons are taken to have one mean free path λ, which isn't calculated. Correlations that make electrons heavier are left out."], "values": {"plasma_frequency_eV": 3.31, "rms_fermi_velocity_1e5_m_per_s": 4.34, "resistivity_times_mean_free_path_1e-16_ohm_m2": 20.7, "lowest_plasma_frequency_eV": 2.78, "highest_plasma_frequency_eV": 4.16, "resistivity_times_mean_free_path_along_best_axis_1e-16_ohm_m2": 13.1, "resistivity_times_mean_free_path_along_worst_axis_1e-16_ohm_m2": 29.6}, "structure": {"cell": {"a": 7.325, "b": 3.69, "c": 10.51}, "sites": [["Zr", "4c", 0.2285, 0.25, 0.1995], ["Ta", "4c", 0.4506, 0.25, 0.9061], ["Ga", "4c", 0.0703, 0.25, 0.843], ["Ga", "4c", 0.2951, 0.25, 0.4864]], "relaxed_in": "r²SCAN", "starting_structure": "a calculated one from the Alexandria database"}, "ground_state": {"method": "r²SCAN", "program": "dft", "energy_above_hull_meV_per_atom": 94, "magnetic_order": "none"}, "notes_on_the_results": {"notes": ["The plasma frequency is 4.16 eV along b, 2.81 along a and 2.78 along c, with a root mean square of 3.31. On their own k-mesh, these sums have 0.40 states per eV and atom at the Fermi level.", "The resistivity times λ is 13.1 × 10⁻¹⁶ Ω m² along b, 28.9 along c and 29.6 along a, with a harmonic mean of 20.7."]}, "run_times": {"this_property": ["r²SCAN single point with band energies, 7 runs (16 atoms, 162 k-points): from 13 s (bands at 144 k-points) to 2.1 min (bands at 875 k-points) on 16 vCPUs, summing to 5.9 min.", "BoltzTraP2, band interpolation and Boltzmann transport, 4 runs (16 atoms): from 4 s (9 bands, 60 irreducible k-points) to 6 s (10 bands, 875 irreducible k-points) on 4 vCPUs (AMD EPYC), summing to 19 s.", "Together these used 95 vCPU-minutes."]}}